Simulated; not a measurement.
{"formula": "Ta3Ru", "space_group": "Pm-3n", "property": "plasma frequency and Fermi velocity", "method": {"name": "r²SCAN", "program": "The DFT code and BoltzTraP2 26.3.1", "known_error": "In our tests on 28 metals, its plasma frequencies missed the measured ones by 13% in the median and were mostly too high, most of all in the magnets Fe and FeSn, at 1.7 and 2.6 times the measured."}, "notes": ["BoltzTraP2 interpolated the bands from 168 irreducible k-points. The sums over the Fermi surface are at 300 K, without spin–orbit coupling. The plasma frequency is Drude's, unscreened. All electrons are taken to have one mean free path λ, which isn't calculated. Correlations that make electrons heavier are left out."], "structure": {"cell": {"a": 5.134}, "sites": [["Ta", "6c", 0.25, 0, 0.5], ["Ru", "2a", 0, 0, 0]], "relaxed_in": "r²SCAN", "starting_structure": "a calculated one from the Alexandria database"}, "values": {"plasma_frequency_eV": 4.6, "rms_fermi_velocity_1e5_m_per_s": 4.66, "resistivity_times_mean_free_path_1e-16_ohm_m2": 11.5}, "ground_state": {"method": "r²SCAN", "program": "dft", "energy_above_hull_meV_per_atom": 15, "magnetic_order": "none"}, "notes_on_the_results": {"notes": ["On their own k-mesh, these sums have 0.63 states per eV and atom at the Fermi level.", "The remaining notes are on the crystal's structure and ground state.", "The crystal lies 15 meV per atom above another structure of this formula, one from Alexandria in space group P4/mmm."]}, "run_times": {"this_property": ["r²SCAN single point with band energies, 5 runs (8 atoms, 500 k-points): from 10 s (bands at 35 k-points) to 16 s (bands at 168 k-points) on 4 vCPUs (AMD EPYC), summing to 66 s.", "r²SCAN single point with band energies, 2 runs (8 atoms, 500 k-points, bands at 320 k-points): 13 to 16 s each on 16 vCPUs (AMD EPYC).", "BoltzTraP2, band interpolation and Boltzmann transport, 3 runs (8 atoms): from 4 s (6 bands, 35 irreducible k-points) to 5 s (5 bands, 168 irreducible k-points) on 4 vCPUs (AMD EPYC), summing to 13 s.", "Together these used 13 vCPU-minutes."]}}